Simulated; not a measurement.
{"formula": "YScGa3", "space_group": "Cmcm", "property": "relaxed structure and formation energy", "method": {"name": "r²SCAN", "program": "dft", "known_error": "On alloys and other crystals with few anions or none in our tests, it missed measured formation enthalpies by 0.05 eV per atom and volumes by 1.5% on average. Its competing phases and elements may have used one too. Put on one zero, their energies agreed within 0.13 meV per atom in nine of ten, but about one magnetic run in fifty ended in another state."}, "notes": ["A learned potential took the relaxation's first steps, and DFT finished it. No distortion of lower symmetry was looked for, except any that an order of spins or orbitals brings, so the crystal may be unstable against one.", "The hull is built from a list of measured and predicted phases of these elements, in the same method. Most of those were relaxed by a learned potential and then loosely by DFT, which in a few left the potential's cell as it was.", "In our tests the cohesive energies of 22 transition metals missed by 0.4 eV per atom on average, and a compound carries its elements' errors in proportion.", "The states at the Fermi level are averaged over about 0.1 eV.", "A label such as Ga1 counts that element's sites, in the structure's order.", "Our list of phases has no other structure of this formula, so none was compared."], "structure": {"cell": {"a": 4.095, "b": 24.721, "c": 4.06}, "sites": [["Y", "4c", 0, 0.0753, 0.25], ["Sc", "4c", 0, 0.7958, 0.25], ["Ga", "4c", 0, 0.3767, 0.25], ["Ga", "4c", 0, 0.4749, 0.25], ["Ga", "4c", 0, 0.6814, 0.25]], "relaxed_in": "r²SCAN", "before_relaxation": {"source": "a calculated one from the Alexandria database", "space_group": "Cmcm", "cell": {"a": 4.028, "b": 25.044, "c": 4.117}, "sites": [["Y", "4c", 0, 0.075, 0.25], ["Sc", "4c", 0, 0.7947, 0.25], ["Ga", "4c", 0, 0.3766, 0.25], ["Ga", "4c", 0, 0.4748, 0.25], ["Ga", "4c", 0, 0.6816, 0.25]]}}, "values": {"formation_energy_eV_per_atom": -0.728, "energy_above_hull_meV_per_atom": 9, "cohesive_energy_eV_per_atom": 4.06, "band_gap_eV": 0.0, "states_at_fermi_level_per_eV_per_atom": 0.44, "unenhanced_sommerfeld_coefficient_mJ_per_K2_per_mol_of_atoms": 1.05, "density_g_per_cm3": 5.54, "volume_Å3_per_atom": 20.55, "magnetic_order": "none", "dimensions_of_bonding": 3, "is_polar": false, "nearest_neighbours_Å": {"Ga–Ga": 2.38, "Sc–Ga": 2.83, "Y–Ga": 3.12}, "neighbours": {"Y": "12 Ga at 3.12 to 3.33 Å", "Sc": "7 Ga (1 at 2.83, 2 at 2.86 and 4 at 2.94 Å) and 4 Sc at 3.67 Å", "Ga1": "3 Ga (1 at 2.43 and 2 at 2.49 Å), 2 Sc at 2.86 Å and 4 Y at 3.12 Å", "Ga2": "3 Ga (2 at 2.38 and 1 at 2.43 Å) and 6 Y (4 at 3.14 and 2 at 3.22 Å)", "Ga3": "2 Ga at 2.49 Å (109° apart), 5 Sc (1 at 2.83 and 4 at 2.94 Å) and 2 Y at 3.33 Å"}, "shortest_distances_of_other_pairs_Å": {"Y–Sc": 3.78}, "lowest_mixture_of_other_formulas": [{"formula": "YGa2", "space_group": "P6/mmm", "share_of_atoms": 0.6, "formation_energy_eV_per_atom": -0.773, "structure_is_from": "the Materials Project"}, {"formula": "ScGa", "space_group": "Cmcm", "share_of_atoms": 0.4, "formation_energy_eV_per_atom": -0.683, "structure_is_from": "the Materials Project"}], "energy_above_that_mixture_meV_per_atom": 9}, "notes_on_the_results": {"notes": ["The formation energy is relative to hcp Y (ferromagnetic in r²SCAN, unlike the real metal; the moments lower it by about 40 meV per atom), hcp Sc (ferromagnetic in r²SCAN, unlike the real metal; the moments lower it by about 40 meV per atom) and α-Ga.", "The relaxed crystal is itself among the listed phases, one from Alexandria.", "No lower state came from starting with parallel or opposed spins."]}, "run_times": {"relaxation_and_ground_state": ["The learned potential PET-MAD, first guess at the structure, which DFT may not use (10 atoms): 14 s on 4 vCPUs (AMD EPYC).", "r²SCAN single point, 10 runs (10 atoms): from 11 s (144 k-points, light settings) to 37 s (144 k-points, spin-polarised, light settings) on 4 vCPUs (AMD EPYC), summing to 3.4 min.", "r²SCAN single point, 4 runs (20 atoms, spin-polarised, light settings): from 17 s (72 k-points) to 30 s (100 k-points) on 16 vCPUs (AMD EPYC), summing to 92 s.", "r²SCAN relaxation (10 atoms, 243 k-points, 6 steps): 19 s on 16 vCPUs (AMD EPYC).", "r²SCAN single point with band energies (10 atoms, 240 k-points, bands at 204 k-points): 11 s on 16 vCPUs (AMD EPYC).", "Together these used 47 vCPU-minutes."]}}